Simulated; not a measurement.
{"formula": "LaMgSn2", "space_group": "I-42m", "property": "Seebeck coefficient against doping and temperature", "of": {"carriers": "holes"}, "method": {"name": "Boltzmann equation at a constant relaxation time, on r²SCAN's bands with spin–orbit coupling", "program": "The DFT code and BoltzTraP2 26.3.1", "known_error": "In our tests on six undoped semimetals at 300 K, it had the wrong sign in four, and missed the measured coefficients by 9 to 177 μV/K. In later tests with the DFT code on ScAs and WSi₂, whose bands overlap by over 1 eV, it had the right signs, and missed their small coefficients by up to 7 μV/K. Our only test on a doped crystal whose bands overlap by over 0.1 eV in r²SCAN was Cu₃SbSe₄, which is really a semiconductor, and there it missed measured coefficients by up to 340 μV/K."}, "notes": ["BoltzTraP2 interpolated the bands from 604 k-points that symmetry leaves distinct, and misses further points near the edges by about 3 meV.", "Each mass is that of one parabolic band with as many holes and the same conductivity or Seebeck coefficient. Those are of the holes alone, and count the undoped crystal's own among them.", "The values without an axis are for grains of all orientations side by side.", "While one sign of carrier conducts, the coefficient depends on how the relaxation time changes with energy, and not on its length. The second set of values has scattering in proportion to the density of states, which in doped crystals missed measurements by more, nearly always falling short, and sometimes had the wrong sign. Among undoped semimetals it had the measured sign in CoSi, NbP, NbAs, TaAs and ScAs, but on r²SCAN's bands not in Fe₂VAl.", "Doping only moves the Fermi level in the static crystal's bands, which is crude at 10²¹ per cm³. Phonon drag and polarons are left out, and whether the crystal can be so doped or so heated isn't calculated."], "caution": "Some of these results are doubtful; see the notes after them.", "values": {"net_doping_per_cm3": [1e+18, 1e+19, 1e+20, 1e+21], "seebeck_coefficient_microvolt_per_K": {"300 K": [4, 4, 5, 14], "600 K": [9, 9, 11, 25], "900 K": [17, 17, 18, 29]}, "seebeck_coefficient_with_scattering_by_density_of_states_microvolt_per_K": {"300 K": [10, 10, 7, 1], "600 K": [18, 18, 15, -1], "900 K": [22, 22, 20, -2]}, "seebeck_coefficient_by_axis_microvolt_per_K": {"a": {"300 K": [5, 5, 7, 17], "600 K": [12, 12, 15, 28], "900 K": [22, 22, 23, 33]}, "c": {"300 K": [0, 0, 1, 2], "600 K": [-3, -3, -2, 10], "900 K": [0, 0, 1, 15]}}, "conductivity_over_relaxation_time_1e18_per_ohm_m_s": {"300 K": [56, 56, 57, 70], "600 K": [58, 58, 59, 71], "900 K": [61, 61, 62, 72]}, "conductivity_over_relaxation_time_by_axis_1e18_per_ohm_m_s": {"a": {"300 K": [64, 64, 65, 85], "600 K": [67, 67, 68, 86], "900 K": [70, 71, 71, 86]}, "c": {"300 K": [40, 40, 40, 41], "600 K": [41, 41, 41, 42], "900 K": [42, 42, 42, 44]}}, "undoped_seebeck_coefficient_microvolt_per_K": {"300 K": 4, "600 K": 9, "900 K": 17}, "undoped_seebeck_coefficient_with_scattering_by_density_of_states_microvolt_per_K": {"300 K": 10, "600 K": 18, "900 K": 22}, "undoped_seebeck_coefficient_by_axis_microvolt_per_K": {"a": {"300 K": 5, "600 K": 12, "900 K": 22}, "c": {"300 K": 0, "600 K": -3, "900 K": 0}}, "undoped_conductivity_over_relaxation_time_1e18_per_ohm_m_s": {"300 K": 56, "600 K": 58, "900 K": 61}, "undoped_conductivity_over_relaxation_time_by_axis_1e18_per_ohm_m_s": {"a": {"300 K": 64, "600 K": 67, "900 K": 70}, "c": {"300 K": 40, "600 K": 41, "900 K": 42}}, "undoped_carriers_of_each_sign_per_cm3": {"300 K": 3.4e+20, "600 K": 4.1e+20, "900 K": 5.1e+20}, "fermi_level_below_the_valence_band_top_eV": {"300 K": [0.19, 0.2, 0.21, 0.36], "600 K": [0.2, 0.2, 0.21, 0.36], "900 K": [0.2, 0.2, 0.22, 0.35]}, "conductivity_mass_in_electron_masses": {"300 K": [0.39, 0.4, 0.4, 0.51], "600 K": [0.43, 0.43, 0.44, 0.53], "900 K": [0.48, 0.48, 0.49, 0.59]}, "seebeck_mass_in_electron_masses": {"300 K": [0.86, 0.86, 0.87, 1.0], "600 K": [0.9, 0.9, 0.91, 0.98], "900 K": [0.93, 0.93, 0.93, 0.93]}, "highest_power_factor_over_relaxation_time_1e10_W_per_m_K2_s": {"300 K": 1.4, "600 K": 4.4, "900 K": 6.2}, "doping_at_that_power_factor_per_cm3": {"300 K": 1e+21, "600 K": 1e+21, "900 K": 1e+21}, "seebeck_coefficient_at_that_power_factor_microvolt_per_K": {"300 K": 14, "600 K": 25, "900 K": 29}, "overlap_of_these_bands_eV": 0.54}, "structure": {"cell": {"a": 8.374, "c": 12.535}, "sites": [["La", "4d", 0, 0.5, 0.25], ["La", "4e", 0, 0, 0.159], ["Mg", "8i", 0.1648, 0.1648, 0.3996], ["Sn", "8f", 0.3247, 0, 0], ["Sn", "8i", 0.1914, 0.1914, 0.6529]], "relaxed_in": "r²SCAN", "starting_structure": "a calculated one from the Open Quantum Materials Database"}, "ground_state": {"method": "r²SCAN", "program": "dft", "energy_above_hull_meV_per_atom": 11, "magnetic_order": "none"}, "notes_on_the_results": {"notes": ["The undoped crystal's own electrons and holes change the coefficient by 10 μV/K or more up to 10²¹ per cm³ at 300 K, up to 10²¹ at 600 K and up to 10²¹ at 900 K, and the second set's often at heavier doping and lower temperature too. Those values hang on the overlap, and on giving electrons and holes the same relaxation time. r²SCAN can close a real gap. HSE06 gives these bands no gap.", "The bands have an overlap of 0.54 eV, against an overlap of 0.46 eV without spin–orbit coupling. A narrow gap or an overlap can change much with the method, and these results with it. r²SCAN puts empty f bands too low and filled ones too high, so these results would be unreliable if the narrow f bands of La lay near a band edge, which this calculation doesn't tell.", "Within 0.3 eV of their top, the valence bands have maxima at the zone-boundary point k = (0, 0, 1) (one valley), at a point near k = (0.08, 0.08, 0) (one valley, in one spin–orbit branch, 0.02 eV lower), at Γ (one valley, 0.14 eV lower) and at the zone-boundary point k = (0, 0, 1) (one valley, 0.18 eV lower). Here k is in the reciprocal axes of the conventional cell. Valleys with a barrier of under 15 meV between them count as one. Where the coupling parts the spins, a valley that is named for a point may lie beside it.", "If the real crystal has a gap, even HSE06 may leave it too narrow or closed, since the structure was relaxed without one, which can move the bonds that set it.", "The undoped values hang on the overlap, and the coefficient above all on the assumption that electrons and holes have the same relaxation time.", "The highest power factor is sought among the dopings of 10¹⁷ to 10²¹ per cm³ that give the coefficient the carriers' own sign, and leave the Fermi level within 0.5 eV of the overlap. At 300, 600 and 900 K it is still rising at one of those limits. At 300, 600 and 900 K its coefficient is under 100 μV/K in size, so the carriers' own conduction of heat would leave a poor thermoelectric."]}, "run_times": {"this_property": ["r²SCAN+SOC single point with band energies, 6 runs (16 atoms, 5×5×5 k-mesh): from 50 s (bands at 18 k-points) to 3.3 min (bands at 127 k-points) on 16 vCPUs (AMD EPYC), summing to 16 min.", "BoltzTraP2, band interpolation and Boltzmann transport (16 atoms, 32 bands, 604 irreducible k-points): 14 s on 4 vCPUs (AMD EPYC).", "BoltzTraP2, band interpolation and search for valleys (16 atoms, 32 bands, 604 irreducible k-points): 8 s on 4 vCPUs (AMD EPYC).", "Together these used 4.2 vCPU-hours."]}}